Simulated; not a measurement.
{"molecule": "Hf(MeCp)2", "what": "How bis(methylcyclopentadienyl)hafnium ionises, takes up an electron and breaks into ions, in the gas", "formula": "C12H14Hf", "ligands": {"MeCp": "methylcyclopentadienyl"}, "about": "Each species is calculated as one molecule in vacuum, in its lowest form found. Molecules are chosen to fill series, and some have never been made.", "series": ["The ions of M(MeCp)2, in the gas", "The ions of Hf(MeCp)X, in the gas", "The ions of HfX2, in the gas", "The ions of Hf(MeCp)₂₋ₙMeₙ, in the gas", "The ions of Hf(MeCp)₂₋ₙ(NMe2)ₙ, in the gas", "The ions of Hf(MeCp)₂₋ₙ(OMe)ₙ, in the gas", "Ions by the loss of MeCp from M(MeCp)2, in the gas", "Ions by the loss of MeCp from Hf(MeCp)X, in the gas", "Ions by the loss of X from Hf(MeCp)X, in the gas", "Ions by the loss of X from HfX2, in the gas"], "method": {"program": "PySCF 2.15.1, with density fitting. Our own code converges most of its orbitals, by direct minimisation, moves the atoms, and does some of its sums in a faster order.", "structures": "Relaxed in ωB97X-D3(BJ) and def2-TZVP (def2-SVP on C and H past 12 atoms), with core potentials beyond Kr, and with diffuse s and p functions for an anion. Differences of its forces gave the harmonic vibrations. Hirshfeld's charges and spins rest on spherical, spin-restricted Hartree–Fock atoms in their ground configurations, with fractional fillings.", "search": "A neutral's shapes, conformers and spins were searched with the learned potential OrbMol-v2, and then with DFT. Each ion was relaxed in its likely spins, first in def2-SVP, from the neutral's structure, from forms that the potential proposed and, with up to 8 atoms, from stretched and bent ones. It's the lowest form that any start reached, even if its bonds changed. Other isomers weren't searched for, and may lie lower.", "energies": "Differences of single points on those structures, with all electrons and scalar relativity (X2C), in x2c-TZVPPall with diffuse s, p and d functions (on H, x2c-TZVPall with a diffuse s). Each electronic state is the lowest found in ωB97X-D3(BJ), and the other methods start from it. Open shells are unrestricted, and so is a singlet where that was found to lower it. The main method is ωB97M-V, whose VV10 term is added after convergence, and B2GP-PLYP is a double hybrid. Each species has the spin that is lowest in ωB97M-V, unless all three other functionals put another lower. PBE0, and r²SCAN more so, tend to spread a hole or an extra electron too widely, which makes such ions too stable. An anion counts only if it holds its electron, in ωB97M-V and at its own structure, since the energy of one that doesn't depends on the basis.", "shared_terms": "Every method's value includes the same spin–orbit shift, from two-component X2C with Boettger's screening, in a split-valence basis, with 30% exact and 70% non-collinear Slater exchange, whose spin part is scaled where a transition metal's spin would otherwise change. In tests that scaling itself lowered a state by up to 0.14 eV (2% of an ionisation energy), and which states had it isn't recorded. The shift can also miss much of a degenerate level's lowering, which matters most in small radicals of heavy metals. Adiabatic values and thresholds are for 0 K, with the same unscaled zero-point energies. Vertical ones have none. An affinity is positive where the anion lies below the neutral.", "neutrals_whose_search_was_refined_in_PBE0-D3(BJ)_in_dft": ["MeCp"]}, "checks_against_measurements": ["On 24 measured vertical ionisation energies of transition metals' compounds (d⁰ and d¹⁰ halides and oxides, metallocenes and two carbonyls), ωB97M-V is off by a mean of 0.22 eV (2.3%), which passes the limit of 5% that was set beforehand, as do its trends. It had no case like this one, so this counts as unchecked.", "On 23 measured adiabatic ionisation energies of transition metals' compounds (small oxides, carbonyls, Cp compounds and three monofluorides), ωB97M-V is off by a mean of 0.22 eV (2.9%), which passes the limit of 5% that was set beforehand, as do its trends. It had no case like this one, so this counts as unchecked.", "On 36 measured adiabatic electron affinities of transition metals' compounds (mostly oxides and carbonyls, with only two halides), ωB97M-V is off by a mean of 0.20 eV (9.8%), which passes the limit of 12% that was set beforehand, as do its trends. It had no case like this one, so this counts as unchecked.", "On 14 measured vertical detachment energies (two thirds of them of metal halides' closed-shell anions), ωB97M-V is off by a mean of 0.13 eV (2.7%), but that is too few to judge. It gave no value for 1 more. Its mean signed error is -2.0%, and its largest is 0.22 eV. Its differences between related molecules are 17% off, and 5 of the 5 that are clearly not zero have the right sign. The other methods' mean errors are PBE0-D3(BJ) 11.1% on 14, r²SCAN-D4 15.0% on 14, B2GP-PLYP-D3(BJ) 5.4% on 14, CCSD(T) 1.2% on 14.", "On 16 measured thresholds of dissociative ionisation (of halomethanes, three hydrides and three carbonyls), ωB97M-V is off by a mean of 0.25 eV (2.1%), which passes the limit of 3% that was set beforehand, as do its trends. It had no case like this one, so this counts as unchecked.", "Vertical affinities and the other thresholds have no check of their own."], "check_of_the_search": "120 of these molecules, of up to 25 atoms, were drawn at random and calculated again from other starts, with twice the search. Of 63 main-group ones, 59 kept their ionisation energies and adiabatic affinity within 0.05 eV (about 0.5% of an ionisation energy), and in 1 a value changed by over 0.2 eV or only one search found the ion. Of 57 with a transition metal, 54 kept their ionisation energies and adiabatic affinity within 0.05 eV (about 0.5% of an ionisation energy), and in none a value changed by over 0.2 eV or only one search found the ion.", "check_in_a_second_code": "Psi4 1.11 repeated ωB97M-V's single points for 56 small molecules drawn at random, from its own first guess and with no search for the electronic state. Of 99 adiabatic ionisation energies and affinities, 88 agree within 0.02 eV (about 0.2% of an ionisation energy, or 1% of an affinity), and 9 differ by over 0.1 eV. In 8 of those Psi4's total energies are the higher, as they would be if it stopped in a higher state. The median difference is 0.3 meV. ", "doubts": ["Some of these results are doubtful; see the notes after them."], "ionisation": {"vertical_ionisation_energy": {"eV": {"ωB97M-V": 5.22, "PBE0-D3(BJ)": 5.32, "r²SCAN-D4": 5.41, "B2GP-PLYP-D3(BJ)": 5.29}, "agreement": "They agree on its sign, and span 0.19 eV (4% of ωB97M-V's).", "of_which_eV": {"spin–orbit": 0.03}}, "adiabatic_ionisation_energy": {"eV": {"ωB97M-V": 5.05, "PBE0-D3(BJ)": 5.12, "r²SCAN-D4": 5.21, "B2GP-PLYP-D3(BJ)": 5.11}, "agreement": "They agree on its sign, and span 0.16 eV (3% of ωB97M-V's).", "of_which_eV": {"zero-point": 0.04, "spin–orbit": 0.03}}, "the_ion's_relaxation_from_the_neutral's_structure_in_ωB97M-V_eV": -0.21, "the_orbital_that_is_emptied_in_ωB97M-V": {"percent_on": {"Hf 5d": 73, "C 2p": 19, "beyond the free atoms' filled and partly filled shells": 5}, "rms_radius_Å": 1.8, "without_that_electron_it_is_a": "doublet"}}, "attachment": {"vertical_electron_affinity": {"eV": {"ωB97M-V": 0.03, "PBE0-D3(BJ)": 0.24, "r²SCAN-D4": 0.3, "B2GP-PLYP-D3(BJ)": 0.14}, "agreement": "They leave its sign open, as one is within 0.05 eV of zero, and span 0.27 eV.", "of_which_eV": {"spin–orbit": -0.04}}, "adiabatic_electron_affinity": {"eV": {"ωB97M-V": 0.1, "PBE0-D3(BJ)": 0.3, "r²SCAN-D4": 0.37, "B2GP-PLYP-D3(BJ)": 0.21}, "agreement": "They agree on its sign, and span 0.27 eV (270% of ωB97M-V's).", "of_which_eV": {"zero-point": 0.06, "spin–orbit": -0.04}}, "anion's_vertical_detachment_energy": {"eV": {"ωB97M-V": 0.06, "PBE0-D3(BJ)": 0.26, "r²SCAN-D4": 0.32, "B2GP-PLYP-D3(BJ)": 0.17}, "agreement": "They agree on its sign, and span 0.26 eV (433% of ωB97M-V's).", "of_which_eV": {"spin–orbit": -0.06}}, "the_ion's_relaxation_from_the_neutral's_structure_in_ωB97M-V_eV": -0.01, "the_extra_electron's_orbital_in_the_relaxed_anion_in_ωB97M-V": {"percent_on": {"Hf 5d": 63, "C 2p": 21, "Hf 6s": 6, "beyond the free atoms' filled and partly filled shells": 10}, "rms_radius_Å": 2.3, "without_that_electron_it_is_a": "triplet"}}, "breaking": {"a_threshold_is": "The least energy that an electron has to bring, for two parts at rest in their lowest forms. An ion can appear later than that, since no barrier or rate of breaking is calculated, and attachment happens only at the molecule's resonances, which aren't calculated either. A negative threshold means that the step gives out energy. To break a bond into neutrals or an ion pair, an electron usually has to excite the molecule first, which can take several eV more than the energy given. Only the breaks that are listed were calculated, and another, such as one within a ligand or the loss of H2 or HX, may need less.", "breaks": [{"parts": [{"species": "Hf(MeCp)", "name": "(methylcyclopentadienyl)hafnium", "spins": {"Hf(MeCp)": "doublet", "Hf(MeCp)⁺": "singlet", "Hf(MeCp)⁻": "triplet"}, "in_ωB97M-V_eV": {"adiabatic ionisation energy": 5.87, "adiabatic electron affinity": 0.2}}, {"species": "MeCp", "name": "methylcyclopentadienyl radical", "spins": {"MeCp": "doublet", "MeCp⁺": "triplet", "MeCp⁻": "singlet"}, "in_ωB97M-V_eV": {"adiabatic ionisation energy": 8.0, "adiabatic electron affinity": 1.6}}], "thresholds": [{"bond dissociation energy at 0 K": "Hf(MeCp)2 → Hf(MeCp) + MeCp", "eV": {"ωB97M-V": 4.45, "PBE0-D3(BJ)": 4.56, "r²SCAN-D4": 4.54, "B2GP-PLYP-D3(BJ)": 4.73}, "agreement": "They agree on its sign, and span 0.28 eV (6% of ωB97M-V's).", "of_which_eV": {"zero-point": -0.12, "spin–orbit": -0.03}}, {"dissociative ionisation": "e⁻ + Hf(MeCp)2 → Hf(MeCp)⁺ + MeCp + 2 e⁻", "eV": {"ωB97M-V": 10.32, "PBE0-D3(BJ)": 10.35, "r²SCAN-D4": 10.32, "B2GP-PLYP-D3(BJ)": 10.56}, "agreement": "They agree on its sign, and span 0.24 eV (2% of ωB97M-V's).", "of_which_eV": {"zero-point": -0.1, "spin–orbit": 0.03}, "dissociation_energy_of_Hf(MeCp)2⁺_into_these_in_ωB97M-V_eV": 5.26}, {"dissociative ionisation": "e⁻ + Hf(MeCp)2 → Hf(MeCp) + MeCp⁺ + 2 e⁻", "eV": {"ωB97M-V": 12.45, "PBE0-D3(BJ)": 12.46, "r²SCAN-D4": 12.38, "B2GP-PLYP-D3(BJ)": 12.61}, "agreement": "They agree on its sign, and span 0.23 eV (2% of ωB97M-V's).", "of_which_eV": {"zero-point": -0.09, "spin–orbit": -0.03}, "dissociation_energy_of_Hf(MeCp)2⁺_into_these_in_ωB97M-V_eV": 7.4}, {"dissociative attachment": "e⁻ + Hf(MeCp)2 → Hf(MeCp)⁻ + MeCp", "eV": {"ωB97M-V": 4.24, "PBE0-D3(BJ)": 4.1, "r²SCAN-D4": 4.02, "B2GP-PLYP-D3(BJ)": 4.45}, "agreement": "They agree on its sign, and span 0.43 eV (10% of ωB97M-V's).", "of_which_eV": {"zero-point": -0.18, "spin–orbit": 0.03}, "dissociation_energy_of_Hf(MeCp)2⁻_into_these_in_ωB97M-V_eV": 4.34}, {"dissociative attachment": "e⁻ + Hf(MeCp)2 → Hf(MeCp) + MeCp⁻", "eV": {"ωB97M-V": 2.85, "PBE0-D3(BJ)": 3.01, "r²SCAN-D4": 3.03, "B2GP-PLYP-D3(BJ)": 3.08}, "agreement": "They agree on its sign, and span 0.23 eV (8% of ωB97M-V's).", "of_which_eV": {"zero-point": -0.14, "spin–orbit": -0.03}, "dissociation_energy_of_Hf(MeCp)2⁻_into_these_in_ωB97M-V_eV": 2.95}, {"ion pair": "e⁻ + Hf(MeCp)2 → Hf(MeCp)⁺ + MeCp⁻ + e⁻", "eV": {"ωB97M-V": 8.72, "PBE0-D3(BJ)": 8.81, "r²SCAN-D4": 8.82, "B2GP-PLYP-D3(BJ)": 8.9}, "agreement": "They agree on its sign, and span 0.18 eV (2% of ωB97M-V's).", "of_which_eV": {"zero-point": -0.12, "spin–orbit": 0.03}}]}], "notes": ["In ωB97M-V the lowest dissociative ionisation here is e⁻ + Hf(MeCp)2 → Hf(MeCp)⁺ + MeCp + 2 e⁻, at 10.32 eV. It's the lowest in the other methods too.", "In ωB97M-V the lowest dissociative attachment here is e⁻ + Hf(MeCp)2 → Hf(MeCp) + MeCp⁻, at 2.85 eV. It's the lowest in the other methods too."]}, "structures": [{"species": "Hf(MeCp)2", "spin": "triplet", "⟨S²⟩_in_ωB97M-V": 2.0, "spins_relaxed": ["singlet", "triplet"], "electronic_energies_of_other_low_spins_over_this_one_eV": {"singlet": {"ωB97M-V": 0.02, "PBE0-D3(BJ)": 0.06, "r²SCAN-D4": 0.04, "B2GP-PLYP-D3(BJ)": 0.03, "note": "This is a mixture of spins (⟨S²⟩ is 0.96 in ωB97M-V), so the pure singlet's gap may differ much. It's probably about twice as large."}}, "starts_relaxed": {"by the learned potential": 66, "by DFT": 6}, "in_ωB97X-D3(BJ)": {"parts": [{"part": "Hf", "count": 1, "Hirshfeld_charge_e": 0.24, "Hirshfeld_spin": 1.5}, {"part": "MeCp", "count": 2, "distances_Å": {"Hf–C": [2.415, 2.436, 2.481, 2.495, 2.519]}, "Hirshfeld_charge_e": -0.12, "Hirshfeld_spin": 0.25}], "angles_degrees": {"MeCp–Hf–MeCp": [151]}, "zero_point_energy_eV": 6.095, "atoms_Å": "Hf 0.000 0.000 0.000; C -1.534 1.382 1.402; C -2.251 0.891 0.271; C -2.921 1.726 -0.787; C -2.321 -0.532 0.401; C -1.657 -0.907 1.609; C -1.172 0.278 2.213; H -1.322 2.430 1.614; H -3.004 1.179 -1.738; H -2.362 2.655 -0.977; H -3.942 2.005 -0.476; H -2.847 -1.205 -0.277; H -1.561 -1.917 2.005; H -0.594 0.332 3.136; C 1.145 -1.340 -1.772; C -0.010 -0.720 -2.332; C -1.184 -1.426 -2.955; C 0.213 0.692 -2.301; C 1.502 0.933 -1.733; C 2.063 -0.326 -1.406; H 1.297 -2.414 -1.659; H -1.384 -2.387 -2.457; H -2.098 -0.816 -2.895; H -0.995 -1.633 -4.021; H -0.461 1.449 -2.703; H 1.978 1.904 -1.600; H 3.032 -0.489 -0.931"}}, {"species": "Hf(MeCp)2⁺", "spin": "doublet", "⟨S²⟩_in_ωB97M-V": 0.75, "spins_relaxed": ["doublet", "quartet"], "starts_relaxed": {"by the learned potential": 44, "by DFT": 6}, "in_ωB97X-D3(BJ)": {"parts": [{"part": "Hf", "count": 1, "Hirshfeld_charge_e": 0.68, "Hirshfeld_spin": 0.74}, {"part": "MeCp", "count": 2, "distances_Å": {"Hf–C": [2.39, 2.392, 2.412, 2.455, 2.459]}, "Hirshfeld_charge_e": 0.16, "Hirshfeld_spin": 0.13}], "angles_degrees": {"MeCp–Hf–MeCp": [141]}, "zero_point_energy_eV": 6.133, "atoms_Å": "Hf 0.000 0.000 0.000; C -1.711 0.729 -1.504; C -0.754 1.792 -1.506; C 0.023 2.293 -2.690; C -0.737 2.334 -0.195; C -1.676 1.623 0.609; C -2.297 0.628 -0.205; H -1.987 0.133 -2.375; H 0.967 2.765 -2.383; H 0.250 1.484 -3.399; H -0.570 3.047 -3.230; H -0.110 3.166 0.133; H -1.913 1.836 1.654; H -3.110 -0.037 0.087; C 0.720 -2.343 0.141; C 0.031 -2.204 -1.091; C -1.195 -2.960 -1.519; C 0.771 -1.266 -1.878; C 1.921 -0.844 -1.144; C 1.877 -1.510 0.118; H 0.412 -2.993 0.964; H -1.811 -2.374 -2.216; H -1.815 -3.244 -0.657; H -0.897 -3.884 -2.039; H 0.522 -0.970 -2.897; H 2.715 -0.190 -1.507; H 2.624 -1.431 0.911"}}, {"species": "Hf(MeCp)2⁻", "spin": "quartet", "⟨S²⟩_in_ωB97M-V": 3.76, "spins_relaxed": ["doublet", "quartet"], "electronic_energies_of_other_low_spins_over_this_one_eV": {"doublet": {"ωB97M-V": 0.15, "PBE0-D3(BJ)": 0.21, "r²SCAN-D4": 0.22, "B2GP-PLYP-D3(BJ)": 0.06}}, "starts_relaxed": {"by the learned potential": 44, "by DFT": 6}, "in_ωB97X-D3(BJ)": {"parts": [{"part": "Hf", "count": 1, "Hirshfeld_charge_e": 0.03, "Hirshfeld_spin": 1.92}, {"part": "MeCp", "count": 2, "distances_Å": {"Hf–C": [2.433, 2.44, 2.477, 2.481, 2.494]}, "Hirshfeld_charge_e": -0.52, "Hirshfeld_spin": 0.54}], "angles_degrees": {"MeCp–Hf–MeCp": [145]}, "zero_point_energy_eV": 6.034, "atoms_Å": "Hf 0.000 0.000 0.000; C -1.562 1.356 1.363; C -2.254 0.917 0.192; C -2.881 1.805 -0.846; C -2.364 -0.508 0.269; C -1.750 -0.946 1.482; C -1.247 0.207 2.150; H -1.338 2.392 1.618; H -2.998 1.277 -1.806; H -2.264 2.699 -1.029; H -3.885 2.147 -0.530; H -2.865 -1.145 -0.462; H -1.681 -1.974 1.835; H -0.702 0.212 3.093; C 1.094 -1.306 -1.799; C -0.101 -0.727 -2.328; C -1.262 -1.481 -2.913; C 0.076 0.693 -2.330; C 1.374 0.990 -1.811; C 1.995 -0.247 -1.476; H 1.288 -2.373 -1.688; H -1.454 -2.411 -2.354; H -2.184 -0.880 -2.886; H -1.075 -1.755 -3.969; H -0.647 1.421 -2.701; H 1.812 1.981 -1.699; H 2.982 -0.365 -1.030"}}], "notes_on_the_results": {"doubts": ["The singlet of Hf(MeCp)2 lies too close to its triplet to be sure of its spin.", "In the reference determinant of B2GP-PLYP-D3(BJ), Hf(MeCp) is a mixture of spins (⟨S²⟩ is 1.13, against 0.75 for a pure doublet), which makes B2GP-PLYP-D3(BJ) less sure.", "The methods disagree on the spin of Hf(MeCp)⁺: the triplet is lower in PBE0-D3(BJ) and r²SCAN-D4, by up to 0.07 eV. The relaxed Hf(MeCp)⁺ is taken as the singlet in every method.", "In ωB97M-V, Hf(MeCp)⁺ is a mixture of spins (⟨S²⟩ is 0.60, against 0.00 for a pure singlet), and no energy is corrected for that.", "The singlet of Hf(MeCp)⁻ lies too close to its triplet to be sure of its spin.", "In the reference determinant of B2GP-PLYP-D3(BJ), Hf(MeCp)⁻ is a mixture of spins (⟨S²⟩ is 2.36, against 2.00 for a pure triplet), which makes B2GP-PLYP-D3(BJ) less sure.", "The methods disagree on the spin of MeCp⁺: the singlet is lower in ωB97M-V, by up to 0.04 eV. The relaxed MeCp⁺ is taken as the triplet in every method.", "Hf(MeCp)2⁻ holds its electron so weakly that more diffuse functions might bind it markedly more."]}, "run_times": ["search over shapes, conformers and spins, with the learned potential OrbMol-v2, 2 runs (14 to 27 atoms): 35 to 365 s each on 4 vCPUs (AMD EPYC, Intel Xeon).", "ωB97X-D3(BJ) relaxations of a neutral species, with its vibrations, and its single points in four functionals and with spin–orbit coupling, and its ions at that structure, its Hartree–Fock orbitals and its dipole in small fields, in PySCF (27 atoms): 5,405 s on 16 vCPUs (AMD EPYC).", "search over the ions' shapes, conformers and spins, with the learned potential OrbMol-v2, 3 runs (13 to 27 atoms): 44 to 658 s each on 4 vCPUs (AMD EPYC).", "ωB97X-D3(BJ) relaxations of a cation, with its vibrations, and its single points in four functionals and with spin–orbit coupling, in PySCF (27 atoms): 4,716 s on 16 vCPUs (AMD EPYC).", "ωB97X-D3(BJ) relaxations of an anion, with its vibrations, and its single points in four functionals and with spin–orbit coupling, in PySCF (27 atoms): 5,825 s on 16 vCPUs (AMD EPYC).", "ωB97X-D3(BJ) relaxations of a neutral species, with its vibrations, and its single points in four functionals and with spin–orbit coupling, and its ions at that structure, its Hartree–Fock orbitals and its dipole in small fields, in PySCF (14 atoms): 1,858 s on 8 vCPUs (Intel Xeon).", "ωB97X-D3(BJ) relaxations of a cation, with its vibrations, and its single points in four functionals and with spin–orbit coupling, in PySCF (14 atoms): 978 s on 8 vCPUs (AMD EPYC).", "ωB97X-D3(BJ) relaxations of an anion, with its vibrations, and its single points in four functionals and with spin–orbit coupling, in PySCF (14 atoms): 1,676 s on 8 vCPUs (AMD EPYC).", "ωB97X-D3(BJ) relaxations of a neutral species, with its vibrations, and its single points in four functionals and with spin–orbit coupling, and its ions at that structure, its Hartree–Fock orbitals and its dipole in small fields, in PySCF (13 atoms): 669 s on 4 vCPUs (AMD EPYC).", "ωB97X-D3(BJ) relaxations of a cation, with its vibrations, and its single points in four functionals and with spin–orbit coupling, in PySCF (13 atoms): 481 s on 4 vCPUs (AMD EPYC).", "ωB97X-D3(BJ) relaxations of an anion, with its vibrations, and its single points in four functionals and with spin–orbit coupling, in PySCF (13 atoms): 534 s on 4 vCPUs (AMD EPYC)."]}